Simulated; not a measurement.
{"formula": "C17H16O3", "space_group": "P2_1", "property": "Bader charges", "method": {"name": "r²SCAN+rVV10, with Bader's analysis of the density", "program": "our DFT code", "known_error": "In our tests on over 100 crystals, our DFT code's and VASP's mean charges of an element differed by 0.01 e in the median, and by about 0.3 e at most, in perchlorates, where our DFT code's match a calculation with all the electrons."}, "notes": ["Sites are numbered by element in the order of the structure's list, and are given only where an element's atoms differ by 0.05 e or more.", "A Bader charge is not an oxidation state: in a salt it's usually smaller, and in an alloy it also counts how the atoms share the space.", "Our own script averages the atoms' charges, and gives any maximum of the density on a bond between two like atoms of a non-metal or metalloid to those atoms.", "The remaining notes are on the crystal's structure and ground state.", "In a crystal of molecules, the gap in r²SCAN+rVV10 was typically 35 to 45% narrower than by G₀W₀ in our tests."], "values": {"mean_charges_e": {"C": 0.15, "H": 0.06, "O": -1.18}, "charges_of_unlike_sites_e": {"C1": -0.04, "C2": -0.01, "C3": -0.04, "C4": -0.03, "C5": 0.45, "C6": 0.53, "C7": -0.04, "C8": 0.51, "C9": 0.0, "C10": -0.06, "C11": -0.04, "C12": -0.03, "C13": -0.04, "C14": -0.05, "C15": -0.03, "C16": 0.98, "C17": 0.43, "H1": 0.07, "H2": 0.07, "H3": 0.06, "H4": 0.06, "H5": 0.07, "H6": 0.04, "H7": 0.06, "H8": 0.06, "H9": 0.03, "H10": 0.06, "H11": 0.08, "H12": 0.06, "H13": 0.1, "H14": 0.08, "H15": 0.09, "H16": 0.04}, "mean_basin_volumes_Å3": {"C": 10.2, "H": 6.2, "O": 15.9}}, "structure": {"cell": {"a": 7.557, "b": 5.487, "c": 15.645, "beta": 91.38}, "sites": [["C", "2a", 0.1166, 0, 0.0945], ["C", "2a", 0.1416, 0.4121, 0.5491], ["C", "2a", 0.1554, 0.9582, 0.0095], ["C", "2a", 0.17, 0.8374, 0.1579], ["C", "2a", 0.1809, 0.0064, 0.7327], ["C", "2a", 0.1913, 0.2101, 0.5986], ["C", "2a", 0.1922, 0.4278, 0.4652], ["C", "2a", 0.251, 0.7506, 0.987], ["C", "2a", 0.2649, 0.628, 0.1361], ["C", "2a", 0.2867, 0.4488, 0.2829], ["C", "2a", 0.2934, 0.2431, 0.428], ["C", "2a", 0.2938, 0.025, 0.5632], ["C", "2a", 0.3057, 0.5861, 0.0501], ["C", "2a", 0.3235, 0.4498, 0.1992], ["C", "2a", 0.3435, 0.0437, 0.4789], ["C", "2a", 0.3516, 0.2498, 0.3385], ["C", "2a", 0.3621, 0.5011, 0.8763], ["H", "2a", 0.0432, 0.1618, 0.1114], ["H", "2a", 0.062, 0.554, 0.5773], ["H", "2a", 0.1102, 0.0828, 0.9598], ["H", "2a", 0.1174, 0.0388, 0.7933], ["H", "2a", 0.1398, 0.8747, 0.2239], ["H", "2a", 0.134, 0.8336, 0.7056], ["H", "2a", 0.1528, 0.588, 0.4293], ["H", "2a", 0.2063, 0.5914, 0.3097], ["H", "2a", 0.2807, 0.3454, 0.8941], ["H", "2a", 0.3244, -0.0003, 0.7425], ["H", "2a", 0.3327, 0.8667, 0.6004], ["H", "2a", 0.3791, 0.4235, 0.0342], ["H", "2a", 0.3729, 0.5117, 0.8072], ["H", "2a", 0.4025, 0.2999, 0.1758], ["H", "2a", 0.4233, 0.902, 0.4507], ["H", "2a", 0.4942, 0.4809, 0.9054], ["O", "2a", 0.1309, 0.207, 0.6791], ["O", "2a", 0.2823, 0.724, 0.9025], ["O", "2a", 0.4515, 0.0911, 0.3113]], "relaxed_in": "r²SCAN+rVV10", "starting_structure": "a measured one from the Crystallography Open Database"}, "ground_state": {"method": "r²SCAN+rVV10", "program": "our DFT code", "energy_above_hull_meV_per_atom": 211, "magnetic_order": "none"}, "run_times": {"this_property": ["Our DFT code, r²SCAN+rVV10 single point with Bader charges (72 atoms, 72 k-points): 74 s on 16 vCPUs (Intel Xeon)."]}}